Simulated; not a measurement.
{"material": "amorphous Mg₀.₆Lu₀.₄O₁.₂ on 4H-SiC", "family": "amorphous insulators on GaN and silicon carbide", "design": {"channel": "4H-SiC", "host": "Mg", "guest": "Lu", "share": 0.4, "nitrogen": 0}, "what": "one periodic stack of amorphous Mg₀.₆Lu₀.₄O₁.₂ and 4H-SiC(0001), with two interfaces", "formula": "Lu20Mg30C120H24O72Si120", "method": "Quenched from the melt with the learned potential PET-MAD, and partly relaxed in r²SCAN with the channel's inner planes held. The barriers use this stack's line-up, HSE06 edges for the channel, and dielectric-dependent PBE0 edges for the vibrating glass. The channel is two mirrored halves, whose backs are capped with hydrogen and face each other across a gap.", "check_against_measurements": {"summary": "Barriers for holes were compared with 18 photoemission values from three groups, mostly of simple oxides on GaN. A change of insulator within one group's values was 0.63 eV off, against 1.03 eV for predicting no change, but among the metal oxides alone it was hardly better than predicting no change. Barriers for electrons failed the same check (1.6 eV off, no better than no change), and oxynitrides, the interface's own dipole and the other properties are unchecked.", "properties": {"barrier for holes": {"bar": "missed, with an error in a change of 0.63 eV, where 0.5 was allowed and predicting no change gives 1.03", "least_change_taken_as_resolved": "0.65 eV"}}, "failed": {"barrier for electrons": "an error in a change of 1.63 eV, against a bar of 0.50 and 1.60 for predicting no change"}}, "known_limit": "Against 12 measured cases on GaN and SiC, ten of this method's conduction edges were within about 0.8 eV, as often high as low. MgO's was about 3 eV too low, and that of an oxide of Al and Ti 1.5 eV too high. So a change in the barrier for electrons between insulators was no better than predicting none.", "caveats": ["By our own rule, a cell is partly crystallised if its cations' strongest Bragg peak is over half a perfect crystal's. Glassy ones have 0.15 to 0.4 of it, and some lie between.", "The hybrid's gaps of these glasses can miss those of real films by about 2 eV either way. Silica's is 9.9 eV against a measured 8.9 (Afanas'ev and Stesmans, 2000), and MgO's barriers on GaN are 2.3 eV for holes and 0.1 for electrons, against a measured 1.2 and 2.8 (Supardan and colleagues, 2019)."], "why_null": "On GaN, this method put the conduction edge about 3 eV too low for MgO, and 1.5 eV too high for an oxide of Al and Ti, so it gives no barrier for electrons for insulators like those.", "quench_ps": 13.8, "partly_crystallised": false, "strongest_bragg_peak_of_the_cations": 0.395, "barriers_ev": {"electrons": null, "holes": 2.3}, "r2scan_gap_at_one_k_point_ev": 1.095, "largest_force_left_ev_angstrom": 0.424, "structure_from_learned_potential": {"lattice_angstrom": [[9.228, 5.328, 0.0], [-9.228, 5.328, 0.0], [0.0, 0.0, 46.113]], "sites_fractional": [["Si", 0.0002, 0.5071, 0.5951], ["Si", 0.1694, 0.8375, 0.5957], ["Si", 0.0034, 0.0081, 0.5939], ["Si", 0.1653, 0.3416, 0.5931], ["Si", 0.3314, 0.6697, 0.5962], ["Si", 0.3364, 0.1689, 0.594], ["Si", 0.4942, 0.4983, 0.5949], ["Si", 0.6647, 0.8369, 0.5954], ["Si", 0.5018, 0.003, 0.5952], ["Si", 0.668, 0.3401, 0.5943], ["Si", 0.8343, 0.6704, 0.595], ["Si", 0.8328, 0.1705, 0.5945], ["C", 0.1669, 0.6708, 0.5814], ["C", 0.3347, 0.0011, 0.5811], ["C", 0.1696, 0.1731, 0.5807], ["C", 0.3331, 0.5057, 0.5806], ["C", 0.4992, 0.8356, 0.5815], ["C", 0.5002, 0.336, 0.5805], ["C", 0.6658, 0.669, 0.5823], ["C", 0.8329, 0.0027, 0.5813], ["C", 0.6663, 0.1699, 0.5811], ["C", 0.8349, 0.5061, 0.5807], ["C", 0.0018, 0.838, 0.5818], ["C", 0.9969, 0.338, 0.5806], ["Si", 0.1668, 0.6674, 0.5402], ["Si", 0.3336, 0.9998, 0.5399], ["Si", 0.1674, 0.1679, 0.5397], ["Si", 0.3335, 0.5014, 0.5398], ["Si", 0.4996, 0.8334, 0.5402], ["Si", 0.4999, 0.3338, 0.5397], ["Si", 0.6664, 0.667, 0.5404], ["Si", 0.8329, 0.0002, 0.5399], ["Si", 0.6663, 0.167, 0.5399], ["Si", 0.8337, 0.5012, 0.5398], ["Si", 0.0004, 0.8338, 0.5401], ["Si", 0.9991, 0.3343, 0.5397], ["C", 0.1667, 0.5, 0.5261], ["C", 0.3333, 0.8333, 0.5261], ["C", 0.1667, 1.0, 0.5261], ["C", 0.3333, 0.3333, 0.5261], ["C", 0.5, 0.6667, 0.5261], ["C", 0.5, 0.1667, 0.5261], ["C", 0.6667, 0.5, 0.5261], ["C", 0.8333, 0.8333, 0.5261], ["C", 0.6667, 1.0, 0.5261], ["C", 0.8333, 0.3333, 0.5261], ["C", 0.0, 0.6667, 0.5261], ["C", 0.0, 0.1667, 0.5261], ["Si", 0.1667, 0.5, 0.4851], ["Si", 0.3333, 0.8333, 0.4851], ["Si", 0.1667, 1.0, 0.4851], ["Si", 0.3333, 0.3333, 0.4851], ["Si", 0.5, 0.6667, 0.4851], ["Si", 0.5, 0.1667, 0.4851], ["Si", 0.6667, 0.5, 0.4851], ["Si", 0.8333, 0.8333, 0.4851], ["Si", 0.6667, 1.0, 0.4851], ["Si", 0.8333, 0.3333, 0.4851], ["Si", 0.0, 0.6667, 0.4851], ["Si", 0.0, 0.1667, 0.4851], ["C", 0.1667, 0.6667, 0.4714], ["C", 0.3333, 0.0, 0.4714], ["C", 0.1667, 0.1667, 0.4714], ["C", 0.3333, 0.5, 0.4714], ["C", 0.5, 0.8333, 0.4714], ["C", 0.5, 0.3333, 0.4714], ["C", 0.6667, 0.6667, 0.4714], ["C", 0.8333, 0.0, 0.4714], ["C", 0.6667, 0.1667, 0.4714], ["C", 0.8333, 0.5, 0.4714], ["C", 0.0, 0.8333, 0.4714], ["C", 0.0, 0.3333, 0.4714], ["Si", 0.1667, 0.6667, 0.4305], ["Si", 0.3333, 0.0, 0.4305], ["Si", 0.1667, 0.1667, 0.4305], ["Si", 0.3333, 0.5, 0.4305], ["Si", 0.5, 0.8333, 0.4305], ["Si", 0.5, 0.3333, 0.4305], ["Si", 0.6667, 0.6667, 0.4305], ["Si", 0.8333, 0.0, 0.4305], ["Si", 0.6667, 0.1667, 0.4305], ["Si", 0.8333, 0.5, 0.4305], ["Si", 0.0, 0.8333, 0.4305], ["Si", 0.0, 0.3333, 0.4305], ["C", 1.0, 0.5, 0.4169], ["C", 0.1667, 0.8333, 0.4169], ["C", 0.0, 0.0, 0.4169], ["C", 0.1667, 0.3333, 0.4169], ["C", 0.3333, 0.6667, 0.4169], ["C", 0.3333, 0.1667, 0.4169], ["C", 0.5, 0.5, 0.4169], ["C", 0.6667, 0.8333, 0.4169], ["C", 0.5, 1.0, 0.4169], ["C", 0.6667, 0.3333, 0.4169], ["C", 0.8333, 0.6667, 0.4169], ["C", 0.8333, 0.1667, 0.4169], ["Si", 1.0, 0.5, 0.3759], ["Si", 0.1667, 0.8333, 0.3759], ["Si", 0.0, 0.0, 0.3759], ["Si", 0.1667, 0.3333, 0.3759], ["Si", 0.3333, 0.6667, 0.3759], ["Si", 0.3333, 0.1667, 0.3759], ["Si", 0.5, 0.5, 0.3759], ["Si", 0.6667, 0.8333, 0.3759], ["Si", 0.5, 1.0, 0.3759], ["Si", 0.6667, 0.3333, 0.3759], ["Si", 0.8333, 0.6667, 0.3759], ["Si", 0.8333, 0.1667, 0.3759], ["C", 0.1667, 0.6667, 0.3622], ["C", 0.3333, 0.0, 0.3622], ["C", 0.1667, 0.1667, 0.3622], ["C", 0.3333, 0.5, 0.3622], ["C", 0.5, 0.8333, 0.3622], ["C", 0.5, 0.3333, 0.3622], ["C", 0.6667, 0.6667, 0.3622], ["C", 0.8333, 0.0, 0.3622], ["C", 0.6667, 0.1667, 0.3622], ["C", 0.8333, 0.5, 0.3622], ["C", 0.0, 0.8333, 0.3622], ["C", 0.0, 0.3333, 0.3622], ["H", 0.1667, 0.6667, 0.339], ["H", 0.3333, 0.0, 0.339], ["H", 0.1667, 0.1667, 0.339], ["H", 0.3333, 0.5, 0.339], ["H", 0.5, 0.8333, 0.339], ["H", 0.5, 0.3333, 0.339], ["H", 0.6667, 0.6667, 0.339], ["H", 0.8333, 0.0, 0.339], ["H", 0.6667, 0.1667, 0.339], ["H", 0.8333, 0.5, 0.339], ["H", 0.0, 0.8333, 0.339], ["H", 0.0, 0.3333, 0.339], ["Si", 0.0021, 0.4994, 0.9992], ["Si", 0.1661, 0.8371, 0.0005], ["Si", 0.9963, 0.0017, 0.0026], ["Si", 0.1675, 0.3341, 0.9999], ["Si", 0.3351, 0.672, 0.0008], ["Si", 0.3298, 0.1672, 0.9997], ["Si", 0.5036, 0.506, 1.0], ["Si", 0.6658, 0.8356, 0.0009], ["Si", 0.4978, 0.0044, 0.9993], ["Si", 0.6706, 0.3365, 0.9992], ["Si", 0.8362, 0.6697, 0.9995], ["Si", 0.8319, 0.1651, 0.9993], ["C", 0.1659, 0.6685, 0.0132], ["C", 0.3318, 0.0027, 0.0138], ["C", 0.1669, 0.169, 0.0142], ["C", 0.3347, 0.5034, 0.0134], ["C", 0.4995, 0.8378, 0.0138], ["C", 0.5006, 0.3349, 0.0122], ["C", 0.6696, 0.6694, 0.0137], ["C", 0.8303, 0.0014, 0.0148], ["C", 0.6667, 0.1686, 0.013], ["C", 0.8362, 0.502, 0.0129], ["C", 1.0, 0.8346, 0.0142], ["C", 0.9998, 0.3332, 0.013], ["Si", 0.1662, 0.6668, 0.0546], ["Si", 0.3331, 0.0006, 0.0547], ["Si", 0.1672, 0.1674, 0.0549], ["Si", 0.3337, 0.5006, 0.0546], ["Si", 0.4999, 0.8344, 0.0547], ["Si", 0.5001, 0.3334, 0.0541], ["Si", 0.6674, 0.667, 0.0546], ["Si", 0.8325, 0.0004, 0.0551], ["Si", 0.6666, 0.1669, 0.0542], ["Si", 0.8339, 0.5001, 0.0543], ["Si", 0.9999, 0.8331, 0.0549], ["Si", 0.9998, 0.3332, 0.0543], ["C", 0.1667, 0.5, 0.0681], ["C", 0.3333, 0.8333, 0.0681], ["C", 0.1667, 1.0, 0.0681], ["C", 0.3333, 0.3333, 0.0681], ["C", 0.5, 0.6667, 0.0681], ["C", 0.5, 0.1667, 0.0681], ["C", 0.6667, 0.5, 0.0681], ["C", 0.8333, 0.8333, 0.0681], ["C", 0.6667, 1.0, 0.0681], ["C", 0.8333, 0.3333, 0.0681], ["C", 0.0, 0.6667, 0.0681], ["C", 0.0, 0.1667, 0.0681], ["Si", 0.1667, 0.5, 0.1092], ["Si", 0.3333, 0.8333, 0.1092], ["Si", 0.1667, 1.0, 0.1092], ["Si", 0.3333, 0.3333, 0.1092], ["Si", 0.5, 0.6667, 0.1092], ["Si", 0.5, 0.1667, 0.1092], ["Si", 0.6667, 0.5, 0.1092], ["Si", 0.8333, 0.8333, 0.1092], ["Si", 0.6667, 1.0, 0.1092], ["Si", 0.8333, 0.3333, 0.1092], ["Si", 0.0, 0.6667, 0.1092], ["Si", 0.0, 0.1667, 0.1092], ["C", 0.1667, 0.6667, 0.1229], ["C", 0.3333, 0.0, 0.1229], ["C", 0.1667, 0.1667, 0.1229], ["C", 0.3333, 0.5, 0.1229], ["C", 0.5, 0.8333, 0.1229], ["C", 0.5, 0.3333, 0.1229], ["C", 0.6667, 0.6667, 0.1229], ["C", 0.8333, 0.0, 0.1229], ["C", 0.6667, 0.1667, 0.1229], ["C", 0.8333, 0.5, 0.1229], ["C", 0.0, 0.8333, 0.1229], ["C", 0.0, 0.3333, 0.1229], ["Si", 0.1667, 0.6667, 0.1638], ["Si", 0.3333, 0.0, 0.1638], ["Si", 0.1667, 0.1667, 0.1638], ["Si", 0.3333, 0.5, 0.1638], ["Si", 0.5, 0.8333, 0.1638], ["Si", 0.5, 0.3333, 0.1638], ["Si", 0.6667, 0.6667, 0.1638], ["Si", 0.8333, 0.0, 0.1638], ["Si", 0.6667, 0.1667, 0.1638], ["Si", 0.8333, 0.5, 0.1638], ["Si", 0.0, 0.8333, 0.1638], ["Si", 0.0, 0.3333, 0.1638], ["C", 1.0, 0.5, 0.1773], ["C", 0.1667, 0.8333, 0.1773], ["C", 0.0, 0.0, 0.1773], ["C", 0.1667, 0.3333, 0.1773], ["C", 0.3333, 0.6667, 0.1773], ["C", 0.3333, 0.1667, 0.1773], ["C", 0.5, 0.5, 0.1773], ["C", 0.6667, 0.8333, 0.1773], ["C", 0.5, 1.0, 0.1773], ["C", 0.6667, 0.3333, 0.1773], ["C", 0.8333, 0.6667, 0.1773], ["C", 0.8333, 0.1667, 0.1773], ["Si", 1.0, 0.5, 0.2184], ["Si", 0.1667, 0.8333, 0.2184], ["Si", 0.0, 0.0, 0.2184], ["Si", 0.1667, 0.3333, 0.2184], ["Si", 0.3333, 0.6667, 0.2184], ["Si", 0.3333, 0.1667, 0.2184], ["Si", 0.5, 0.5, 0.2184], ["Si", 0.6667, 0.8333, 0.2184], ["Si", 0.5, 1.0, 0.2184], ["Si", 0.6667, 0.3333, 0.2184], ["Si", 0.8333, 0.6667, 0.2184], ["Si", 0.8333, 0.1667, 0.2184], ["C", 0.1667, 0.6667, 0.2321], ["C", 0.3333, 0.0, 0.2321], ["C", 0.1667, 0.1667, 0.2321], ["C", 0.3333, 0.5, 0.2321], ["C", 0.5, 0.8333, 0.2321], ["C", 0.5, 0.3333, 0.2321], ["C", 0.6667, 0.6667, 0.2321], ["C", 0.8333, 0.0, 0.2321], ["C", 0.6667, 0.1667, 0.2321], ["C", 0.8333, 0.5, 0.2321], ["C", 0.0, 0.8333, 0.2321], ["C", 0.0, 0.3333, 0.2321], ["H", 0.1667, 0.6667, 0.2553], ["H", 0.3333, 0.0, 0.2553], ["H", 0.1667, 0.1667, 0.2553], ["H", 0.3333, 0.5, 0.2553], ["H", 0.5, 0.8333, 0.2553], ["H", 0.5, 0.3333, 0.2553], ["H", 0.6667, 0.6667, 0.2553], ["H", 0.8333, 0.0, 0.2553], ["H", 0.6667, 0.1667, 0.2553], ["H", 0.8333, 0.5, 0.2553], ["H", 0.0, 0.8333, 0.2553], ["H", 0.0, 0.3333, 0.2553], ["O", 0.1984, 0.0478, 0.684], ["Mg", 0.0093, 0.3569, 0.6537], ["O", 0.5857, 0.2189, 0.7414], ["O", 0.3118, 0.6605, 0.8594], ["O", 0.3438, 0.382, 0.6904], ["O", 0.7119, 0.1993, 0.8062], ["Mg", 0.3451, 0.3592, 0.9416], ["O", 0.6798, 0.3496, 0.6292], ["O", 0.8348, 0.3298, 0.6773], ["O", 0.6169, 0.1864, 0.9083], ["O", 0.3593, 0.898, 0.746], ["O", 0.6463, 0.6981, 0.9113], ["O", 0.0586, 0.7195, 0.7488], ["Lu", 0.7975, 0.9088, 0.8271], ["Mg", 0.5477, 0.497, 0.8178], ["Mg", 0.5294, 0.4758, 0.7133], ["O", 0.1694, 0.7427, 0.9104], ["O", 0.659, 0.8413, 0.6317], ["Lu", 0.9306, 0.2489, 0.7116], ["O", 0.6979, 0.5094, 0.6874], ["O", 0.1773, 0.3403, 0.9645], ["Mg", 0.5044, 0.699, 0.9395], ["O", 0.5074, 0.456, 0.8587], ["O", 0.5089, 0.0061, 0.6315], ["Mg", 0.3321, 0.8249, 0.8807], ["Mg", 0.7363, 0.3305, 0.7711], ["Lu", 0.6425, 0.6445, 0.657], ["Mg", 0.1351, 0.9963, 0.9444], ["Mg", 0.4813, 0.8246, 0.6549], ["O", 0.5098, 0.5174, 0.9644], ["O", 0.8378, 0.67, 0.6316], ["Lu", 0.4533, 0.6036, 0.88], ["Lu", 0.9202, 0.238, 0.8164], ["O", 0.614, 0.3996, 0.7914], ["Lu", 0.6828, 0.5385, 0.9307], ["O", 0.0218, 0.7106, 0.6887], ["O", 0.3246, 0.8234, 0.8039], ["Mg", 0.6993, 0.3367, 0.7052], ["O", 0.2722, 0.243, 0.8001], ["Lu", 0.2326, 0.2478, 0.655], ["O", 0.5191, 0.7001, 0.6885], ["Mg", 0.0742, 0.5629, 0.7273], ["O", 0.8296, 0.158, 0.9638], ["Lu", 0.4026, 0.7458, 0.7677], ["O", 0.9897, 0.002, 0.9679], ["O", 0.4867, 0.3376, 0.9191], ["Mg", 0.6357, 0.6685, 0.7734], ["Lu", 0.1919, 0.8879, 0.7153], ["O", 0.1652, 0.8415, 0.9642], ["Mg", 0.8753, 0.6746, 0.7224], ["O", 0.0174, 0.6367, 0.841], ["Mg", 0.1883, 0.5062, 0.9442], ["Mg", 0.3646, 0.0333, 0.6573], ["O", 0.648, 0.9459, 0.8489], ["Mg", 0.0114, 0.6658, 0.9417], ["O", 0.6828, 0.6277, 0.7366], ["O", 0.6186, 0.8375, 0.7591], ["O", 0.9309, 0.8839, 0.7308], ["O", 0.0105, 0.0215, 0.6296], ["Lu", 0.8184, 0.2938, 0.9296], ["Mg", 0.3148, 0.5485, 0.6994], ["O", 0.7418, 0.6991, 0.8123], ["O", 0.0226, 0.1945, 0.6766], ["Mg", 0.6734, 0.1914, 0.6508], ["Lu", 0.2429, 0.4046, 0.7729], ["O", 0.1576, 0.353, 0.628], ["Lu", 0.0224, 0.0248, 0.7638], ["O", 0.8462, 0.6679, 0.9638], ["O", 0.1258, 0.5095, 0.6877], ["O", 0.3359, 0.6808, 0.9648], ["O", 0.8525, 0.1318, 0.9045], ["Mg", 0.9266, 0.6998, 0.8133], ["Lu", 0.1669, 0.0963, 0.832], ["O", 0.8207, 0.8477, 0.6756], ["O", 0.3192, 0.1634, 0.9631], ["Mg", 0.0114, 0.6274, 0.8819], ["O", 0.8784, 0.3992, 0.7376], ["Lu", 0.0116, 0.8628, 0.6588], ["O", 0.4805, 0.4879, 0.63], ["O", 0.2405, 0.1674, 0.8745], ["O", 0.3378, 0.1609, 0.6293], ["O", 0.3471, 0.864, 0.6839], ["Mg", 0.1681, 0.6744, 0.6587], ["Lu", 0.4647, 0.2518, 0.8774], ["Mg", 0.2299, 0.2122, 0.717], ["O", 0.6604, 0.8337, 0.9659], ["O", 0.2281, 0.0517, 0.7497], ["O", 0.868, 0.5197, 0.9123], ["O", 0.7338, 0.0454, 0.7074], ["Lu", 0.718, 0.8391, 0.7172], ["O", 0.3256, 0.6785, 0.6317], ["Lu", 0.5292, 0.0253, 0.7159], ["O", 0.8312, 0.1697, 0.6305], ["Mg", 0.3395, 0.8413, 0.9408], ["Mg", 0.5045, 0.1871, 0.943], ["O", 0.1013, 0.4323, 0.8049], ["Mg", 0.6321, 0.0272, 0.889], ["Mg", 0.1881, 0.6238, 0.8261], ["O", 0.0132, 0.4994, 0.9627], ["O", 0.8828, 0.0547, 0.7934], ["O", 0.4424, 0.5798, 0.7928], ["Mg", 0.2017, 0.8695, 0.776], ["O", 0.9795, 0.1016, 0.8465], ["O", 0.4345, 0.0324, 0.8609], ["Mg", 0.8569, 0.0267, 0.654], ["O", 0.5362, 0.1626, 0.683], ["O", 0.0642, 0.9068, 0.804], ["Lu", 0.525, 0.0052, 0.8232], ["O", 0.08, 0.2254, 0.7426], ["Mg", 0.036, 0.1219, 0.8871], ["Lu", 0.4306, 0.2363, 0.7686], ["O", 0.4804, 0.8475, 0.9102], ["O", 0.173, 0.8412, 0.632], ["O", 0.3869, 0.3644, 0.744], ["O", 0.3312, 0.5111, 0.9177], ["O", 0.6783, 0.3389, 0.9633], ["O", 0.2585, 0.5678, 0.7418], ["O", 0.0065, 0.971, 0.9132], ["Lu", 0.8299, 0.9647, 0.9353], ["O", 0.0028, 0.517, 0.6312], ["Mg", 0.831, 0.4969, 0.6552], ["O", 0.4815, 0.0106, 0.9641]]}, "structure_after_r2scan": {"lattice_angstrom": [[9.228, 5.328, 0.0], [-9.228, 5.328, 0.0], [0.0, 0.0, 46.113]], "sites_fractional": [["Si", 0.0011, 0.503, 0.5948], ["Si", 0.1703, 0.8347, 0.5953], ["Si", 0.0042, 0.0042, 0.5936], ["Si", 0.1664, 0.3381, 0.593], ["Si", 0.3314, 0.666, 0.5952], ["Si", 0.3373, 0.1668, 0.5937], ["Si", 0.4955, 0.4968, 0.5947], ["Si", 0.6651, 0.8337, 0.5951], ["Si", 0.5025, 0.0023, 0.5939], ["Si", 0.6693, 0.3376, 0.594], ["Si", 0.8353, 0.6674, 0.5948], ["Si", 0.8335, 0.1671, 0.594], ["C", 0.167, 0.6678, 0.581], ["C", 0.3349, 0.9994, 0.5806], ["C", 0.17, 0.1703, 0.5805], ["C", 0.3336, 0.5026, 0.5802], ["C", 0.4999, 0.8336, 0.5812], ["C", 0.5014, 0.3343, 0.5804], ["C", 0.6669, 0.6671, 0.582], ["C", 0.8336, 0.9996, 0.5811], ["C", 0.6677, 0.1684, 0.5805], ["C", 0.8359, 0.5034, 0.5806], ["C", 0.0025, 0.835, 0.5815], ["C", 0.9981, 0.335, 0.5805], ["Si", 0.1666, 0.6668, 0.5401], ["Si", 0.3335, 0.9995, 0.5398], ["Si", 0.1675, 0.1675, 0.5397], ["Si", 0.3335, 0.5007, 0.5397], ["Si", 0.4998, 0.833, 0.54], ["Si", 0.5001, 0.3334, 0.5398], ["Si", 0.6666, 0.6666, 0.5403], ["Si", 0.833, 0.9996, 0.5399], ["Si", 0.6667, 0.1669, 0.5398], ["Si", 0.834, 0.5007, 0.5398], ["Si", 0.0004, 0.8332, 0.5401], ["Si", 0.9993, 0.3338, 0.5397], ["C", 0.1667, 0.5, 0.5261], ["C", 0.3333, 0.8333, 0.5261], ["C", 0.1667, 1.0, 0.5261], ["C", 0.3333, 0.3333, 0.5261], ["C", 0.5, 0.6667, 0.5261], ["C", 0.5, 0.1667, 0.5261], ["C", 0.6667, 0.5, 0.5261], ["C", 0.8333, 0.8333, 0.5261], ["C", 0.6667, 1.0, 0.5261], ["C", 0.8333, 0.3333, 0.5261], ["C", 0.0, 0.6667, 0.5261], ["C", 0.0, 0.1667, 0.5261], ["Si", 0.1667, 0.5, 0.4851], ["Si", 0.3333, 0.8333, 0.4851], ["Si", 0.1667, 1.0, 0.4851], ["Si", 0.3333, 0.3333, 0.4851], ["Si", 0.5, 0.6667, 0.4851], ["Si", 0.5, 0.1667, 0.4851], ["Si", 0.6667, 0.5, 0.4851], ["Si", 0.8333, 0.8333, 0.4851], ["Si", 0.6667, 1.0, 0.4851], ["Si", 0.8333, 0.3333, 0.4851], ["Si", 0.0, 0.6667, 0.4851], ["Si", 0.0, 0.1667, 0.4851], ["C", 0.1667, 0.6667, 0.4714], ["C", 0.3333, 0.0, 0.4714], ["C", 0.1667, 0.1667, 0.4714], ["C", 0.3333, 0.5, 0.4714], ["C", 0.5, 0.8333, 0.4714], ["C", 0.5, 0.3333, 0.4714], ["C", 0.6667, 0.6667, 0.4714], ["C", 0.8333, 0.0, 0.4714], ["C", 0.6667, 0.1667, 0.4714], ["C", 0.8333, 0.5, 0.4714], ["C", 0.0, 0.8333, 0.4714], ["C", 0.0, 0.3333, 0.4714], ["Si", 0.1667, 0.6667, 0.4305], ["Si", 0.3333, 0.0, 0.4305], ["Si", 0.1667, 0.1667, 0.4305], ["Si", 0.3333, 0.5, 0.4305], ["Si", 0.5, 0.8333, 0.4305], ["Si", 0.5, 0.3333, 0.4305], ["Si", 0.6667, 0.6667, 0.4305], ["Si", 0.8333, 0.0, 0.4305], ["Si", 0.6667, 0.1667, 0.4305], ["Si", 0.8333, 0.5, 0.4305], ["Si", 0.0, 0.8333, 0.4305], ["Si", 0.0, 0.3333, 0.4305], ["C", 1.0, 0.5, 0.4169], ["C", 0.1667, 0.8333, 0.4169], ["C", 0.0, 0.0, 0.4169], ["C", 0.1667, 0.3333, 0.4169], ["C", 0.3333, 0.6667, 0.4169], ["C", 0.3333, 0.1667, 0.4169], ["C", 0.5, 0.5, 0.4169], ["C", 0.6667, 0.8333, 0.4169], ["C", 0.5, 1.0, 0.4169], ["C", 0.6667, 0.3333, 0.4169], ["C", 0.8333, 0.6667, 0.4169], ["C", 0.8333, 0.1667, 0.4169], ["Si", 1.0, 0.5, 0.3759], ["Si", 0.1667, 0.8333, 0.3759], ["Si", 0.0, 0.0, 0.3759], ["Si", 0.1667, 0.3333, 0.3759], ["Si", 0.3333, 0.6667, 0.3759], ["Si", 0.3333, 0.1667, 0.3759], ["Si", 0.5, 0.5, 0.3759], ["Si", 0.6667, 0.8333, 0.3759], ["Si", 0.5, 1.0, 0.3759], ["Si", 0.6667, 0.3333, 0.3759], ["Si", 0.8333, 0.6667, 0.3759], ["Si", 0.8333, 0.1667, 0.3759], ["C", 0.1667, 0.6667, 0.3622], ["C", 0.3333, 0.0, 0.3622], ["C", 0.1667, 0.1667, 0.3622], ["C", 0.3333, 0.5, 0.3622], ["C", 0.5, 0.8333, 0.3622], ["C", 0.5, 0.3333, 0.3622], ["C", 0.6667, 0.6667, 0.3622], ["C", 0.8333, 0.0, 0.3622], ["C", 0.6667, 0.1667, 0.3622], ["C", 0.8333, 0.5, 0.3622], ["C", 0.0, 0.8333, 0.3622], ["C", 0.0, 0.3333, 0.3622], ["H", 0.1667, 0.6667, 0.339], ["H", 0.3333, 0.0, 0.339], ["H", 0.1667, 0.1667, 0.339], ["H", 0.3333, 0.5, 0.339], ["H", 0.5, 0.8333, 0.339], ["H", 0.5, 0.3333, 0.339], ["H", 0.6667, 0.6667, 0.339], ["H", 0.8333, 0.0, 0.339], ["H", 0.6667, 0.1667, 0.339], ["H", 0.8333, 0.5, 0.339], ["H", 0.0, 0.8333, 0.339], ["H", 0.0, 0.3333, 0.339], ["Si", 0.9982, 0.4943, 0.9996], ["Si", 0.1648, 0.8332, 0.0001], ["Si", 0.9971, 0.001, 0.0029], ["Si", 0.1649, 0.332, 0.0], ["Si", 0.3336, 0.6678, 0.0007], ["Si", 0.3274, 0.1641, 0.9998], ["Si", 0.5008, 0.5023, 0.9999], ["Si", 0.6637, 0.8311, 0.0002], ["Si", 0.497, 0.002, 0.9993], ["Si", 0.6675, 0.3327, 0.9991], ["Si", 0.834, 0.6668, 0.9995], ["Si", 0.8307, 0.1627, 0.9995], ["C", 0.1642, 0.6651, 0.0129], ["C", 0.3302, 0.9995, 0.0135], ["C", 0.1661, 0.1677, 0.0145], ["C", 0.3331, 0.5005, 0.0136], ["C", 0.4988, 0.8353, 0.0133], ["C", 0.4986, 0.332, 0.0121], ["C", 0.6674, 0.6664, 0.0135], ["C", 0.8287, 0.9978, 0.0144], ["C", 0.6655, 0.1664, 0.0129], ["C", 0.8332, 0.4988, 0.0128], ["C", 0.9992, 0.8325, 0.0138], ["C", 0.9976, 0.3299, 0.0134], ["Si", 0.166, 0.6663, 0.0544], ["Si", 0.3326, 0.9999, 0.0546], ["Si", 0.1671, 0.1673, 0.055], ["Si", 0.3334, 0.5001, 0.0546], ["Si", 0.4999, 0.834, 0.0545], ["Si", 0.4997, 0.3328, 0.0541], ["Si", 0.667, 0.6666, 0.0545], ["Si", 0.8319, 0.9996, 0.055], ["Si", 0.6664, 0.1665, 0.0542], ["Si", 0.8332, 0.4995, 0.0543], ["Si", 0.9998, 0.8326, 0.0548], ["Si", 0.9994, 0.3325, 0.0545], ["C", 0.1667, 0.5, 0.0681], ["C", 0.3333, 0.8333, 0.0681], ["C", 0.1667, 1.0, 0.0681], ["C", 0.3333, 0.3333, 0.0681], ["C", 0.5, 0.6667, 0.0681], ["C", 0.5, 0.1667, 0.0681], ["C", 0.6667, 0.5, 0.0681], ["C", 0.8333, 0.8333, 0.0681], ["C", 0.6667, 1.0, 0.0681], ["C", 0.8333, 0.3333, 0.0681], ["C", 0.0, 0.6667, 0.0681], ["C", 0.0, 0.1667, 0.0681], ["Si", 0.1667, 0.5, 0.1092], ["Si", 0.3333, 0.8333, 0.1092], ["Si", 0.1667, 1.0, 0.1092], ["Si", 0.3333, 0.3333, 0.1092], ["Si", 0.5, 0.6667, 0.1092], ["Si", 0.5, 0.1667, 0.1092], ["Si", 0.6667, 0.5, 0.1092], ["Si", 0.8333, 0.8333, 0.1092], ["Si", 0.6667, 1.0, 0.1092], ["Si", 0.8333, 0.3333, 0.1092], ["Si", 0.0, 0.6667, 0.1092], ["Si", 0.0, 0.1667, 0.1092], ["C", 0.1667, 0.6667, 0.1229], ["C", 0.3333, 0.0, 0.1229], ["C", 0.1667, 0.1667, 0.1229], ["C", 0.3333, 0.5, 0.1229], ["C", 0.5, 0.8333, 0.1229], ["C", 0.5, 0.3333, 0.1229], ["C", 0.6667, 0.6667, 0.1229], ["C", 0.8333, 0.0, 0.1229], ["C", 0.6667, 0.1667, 0.1229], ["C", 0.8333, 0.5, 0.1229], ["C", 0.0, 0.8333, 0.1229], ["C", 0.0, 0.3333, 0.1229], ["Si", 0.1667, 0.6667, 0.1638], ["Si", 0.3333, 0.0, 0.1638], ["Si", 0.1667, 0.1667, 0.1638], ["Si", 0.3333, 0.5, 0.1638], ["Si", 0.5, 0.8333, 0.1638], ["Si", 0.5, 0.3333, 0.1638], ["Si", 0.6667, 0.6667, 0.1638], ["Si", 0.8333, 0.0, 0.1638], ["Si", 0.6667, 0.1667, 0.1638], ["Si", 0.8333, 0.5, 0.1638], ["Si", 0.0, 0.8333, 0.1638], ["Si", 0.0, 0.3333, 0.1638], ["C", 1.0, 0.5, 0.1773], ["C", 0.1667, 0.8333, 0.1773], ["C", 0.0, 0.0, 0.1773], ["C", 0.1667, 0.3333, 0.1773], ["C", 0.3333, 0.6667, 0.1773], ["C", 0.3333, 0.1667, 0.1773], ["C", 0.5, 0.5, 0.1773], ["C", 0.6667, 0.8333, 0.1773], ["C", 0.5, 1.0, 0.1773], ["C", 0.6667, 0.3333, 0.1773], ["C", 0.8333, 0.6667, 0.1773], ["C", 0.8333, 0.1667, 0.1773], ["Si", 1.0, 0.5, 0.2184], ["Si", 0.1667, 0.8333, 0.2184], ["Si", 0.0, 0.0, 0.2184], ["Si", 0.1667, 0.3333, 0.2184], ["Si", 0.3333, 0.6667, 0.2184], ["Si", 0.3333, 0.1667, 0.2184], ["Si", 0.5, 0.5, 0.2184], ["Si", 0.6667, 0.8333, 0.2184], ["Si", 0.5, 1.0, 0.2184], ["Si", 0.6667, 0.3333, 0.2184], ["Si", 0.8333, 0.6667, 0.2184], ["Si", 0.8333, 0.1667, 0.2184], ["C", 0.1667, 0.6667, 0.2321], ["C", 0.3333, 0.0, 0.2321], ["C", 0.1667, 0.1667, 0.2321], ["C", 0.3333, 0.5, 0.2321], ["C", 0.5, 0.8333, 0.2321], ["C", 0.5, 0.3333, 0.2321], ["C", 0.6667, 0.6667, 0.2321], ["C", 0.8333, 0.0, 0.2321], ["C", 0.6667, 0.1667, 0.2321], ["C", 0.8333, 0.5, 0.2321], ["C", 0.0, 0.8333, 0.2321], ["C", 0.0, 0.3333, 0.2321], ["H", 0.1667, 0.6667, 0.2553], ["H", 0.3333, 0.0, 0.2553], ["H", 0.1667, 0.1667, 0.2553], ["H", 0.3333, 0.5, 0.2553], ["H", 0.5, 0.8333, 0.2553], ["H", 0.5, 0.3333, 0.2553], ["H", 0.6667, 0.6667, 0.2553], ["H", 0.8333, 0.0, 0.2553], ["H", 0.6667, 0.1667, 0.2553], ["H", 0.8333, 0.5, 0.2553], ["H", 0.0, 0.8333, 0.2553], ["H", 0.0, 0.3333, 0.2553], ["O", 0.205, 0.0319, 0.6834], ["Mg", 0.0096, 0.3462, 0.6538], ["O", 0.5978, 0.2027, 0.7417], ["O", 0.3335, 0.6086, 0.8577], ["O", 0.3457, 0.3611, 0.69], ["O", 0.7285, 0.184, 0.8034], ["Mg", 0.3346, 0.3503, 0.9424], ["O", 0.6838, 0.3452, 0.6289], ["O", 0.8383, 0.3153, 0.6778], ["O", 0.5969, 0.1598, 0.9063], ["O", 0.382, 0.8693, 0.746], ["O", 0.6252, 0.6627, 0.9086], ["O", 0.0793, 0.6992, 0.7466], ["Lu", 0.7771, 0.8833, 0.8205], ["Mg", 0.5742, 0.4814, 0.819], ["Mg", 0.5394, 0.4754, 0.7121], ["O", 0.1558, 0.6783, 0.9132], ["O", 0.6589, 0.8359, 0.6316], ["Lu", 0.9353, 0.2256, 0.7124], ["O", 0.7007, 0.4947, 0.6854], ["O", 0.1712, 0.3384, 0.9647], ["Mg", 0.4999, 0.6853, 0.9385], ["O", 0.5337, 0.4175, 0.8575], ["O", 0.5098, 0.0067, 0.63], ["Mg", 0.3158, 0.7149, 0.888], ["Mg", 0.7551, 0.3194, 0.7698], ["Lu", 0.6464, 0.635, 0.6576], ["Mg", 0.1324, 0.9887, 0.9448], ["Mg", 0.4818, 0.8302, 0.6504], ["O", 0.5045, 0.5097, 0.9642], ["O", 0.84, 0.6662, 0.6312], ["Lu", 0.4463, 0.5262, 0.8807], ["Lu", 0.9302, 0.2094, 0.8166], ["O", 0.6388, 0.4037, 0.7883], ["Lu", 0.6752, 0.524, 0.9321], ["O", 0.0284, 0.6977, 0.6864], ["O", 0.3405, 0.7896, 0.8035], ["Mg", 0.7017, 0.3242, 0.7047], ["O", 0.2571, 0.1977, 0.7967], ["Lu", 0.2263, 0.2332, 0.6551], ["O", 0.5344, 0.662, 0.6957], ["Mg", 0.0913, 0.5399, 0.728], ["O", 0.8269, 0.1527, 0.9639], ["Lu", 0.4263, 0.7178, 0.7682], ["O", 0.9969, 0.0076, 0.9681], ["O", 0.4766, 0.3313, 0.9181], ["Mg", 0.6486, 0.6141, 0.7738], ["Lu", 0.2035, 0.8672, 0.7135], ["O", 0.1634, 0.8341, 0.9632], ["Mg", 0.8977, 0.6567, 0.7227], ["O", 0.0416, 0.6205, 0.8434], ["Mg", 0.1784, 0.5051, 0.9437], ["Mg", 0.3661, 0.0279, 0.6566], ["O", 0.6442, 0.949, 0.8471], ["Mg", 0.0021, 0.6502, 0.943], ["O", 0.7077, 0.6076, 0.7362], ["O", 0.6486, 0.8068, 0.7668], ["O", 0.9566, 0.8683, 0.7303], ["O", 0.0108, 0.0122, 0.6292], ["Lu", 0.8018, 0.2772, 0.9296], ["Mg", 0.3212, 0.528, 0.6996], ["O", 0.7621, 0.6802, 0.8153], ["O", 0.0166, 0.1785, 0.6755], ["Mg", 0.6763, 0.1872, 0.6502], ["Lu", 0.2493, 0.3764, 0.7728], ["O", 0.1591, 0.3453, 0.628], ["Lu", 0.0519, 0.0098, 0.7641], ["O", 0.8427, 0.6633, 0.9637], ["O", 0.1375, 0.4999, 0.6872], ["O", 0.3349, 0.6734, 0.9648], ["O", 0.8458, 0.1197, 0.9042], ["Mg", 0.9486, 0.6876, 0.8161], ["Lu", 0.1903, 0.0609, 0.8314], ["O", 0.8221, 0.8414, 0.6761], ["O", 0.3147, 0.1588, 0.9631], ["Mg", 0.9979, 0.5985, 0.8832], ["O", 0.8946, 0.3827, 0.7375], ["Lu", 0.0135, 0.8546, 0.659], ["O", 0.4846, 0.4901, 0.6296], ["O", 0.2368, 0.1588, 0.8758], ["O", 0.3382, 0.1566, 0.6289], ["O", 0.3584, 0.8524, 0.6823], ["Mg", 0.1711, 0.662, 0.658], ["Lu", 0.4591, 0.2193, 0.877], ["Mg", 0.2518, 0.1927, 0.7166], ["O", 0.6587, 0.8253, 0.9647], ["O", 0.257, 0.0353, 0.7474], ["O", 0.8534, 0.4981, 0.9129], ["O", 0.7391, 0.0236, 0.7122], ["Lu", 0.739, 0.8218, 0.72], ["O", 0.327, 0.6725, 0.6306], ["Lu", 0.5386, 0.0117, 0.7156], ["O", 0.831, 0.1626, 0.6298], ["Mg", 0.3423, 0.8363, 0.9428], ["Mg", 0.4935, 0.1795, 0.9428], ["O", 0.1099, 0.4042, 0.8055], ["Mg", 0.6339, 0.0021, 0.889], ["Mg", 0.207, 0.5967, 0.826], ["O", 0.0022, 0.4876, 0.9634], ["O", 0.9034, 0.0431, 0.7903], ["O", 0.4538, 0.5423, 0.7937], ["Mg", 0.2214, 0.8399, 0.7745], ["O", 0.9698, 0.0456, 0.8444], ["O", 0.4039, 0.0719, 0.8399], ["Mg", 0.8543, 0.0146, 0.6527], ["O", 0.5407, 0.1484, 0.6829], ["O", 0.0905, 0.8788, 0.8017], ["Lu", 0.5277, 0.0003, 0.8182], ["O", 0.0972, 0.2051, 0.741], ["Mg", 0.0275, 0.0838, 0.8845], ["Lu", 0.4464, 0.2233, 0.7689], ["O", 0.4766, 0.839, 0.9119], ["O", 0.1758, 0.837, 0.6313], ["O", 0.4059, 0.3501, 0.7436], ["O", 0.3169, 0.4993, 0.9175], ["O", 0.67, 0.3301, 0.9626], ["O", 0.2714, 0.5426, 0.7425], ["O", 0.9943, 0.9434, 0.914], ["Lu", 0.8355, 0.9701, 0.9378], ["O", 0.0045, 0.5083, 0.6309], ["Mg", 0.8368, 0.4907, 0.6551], ["O", 0.4823, 0.0095, 0.964]]}, "definitions": "The barrier for holes is the channel's valence edge less the insulator's, and that for electrons is the insulator's conduction edge less the channel's. By our own rule, the glass's valence edge passes over one filled level for every 20 anions, which in oxides usually puts it 0.2 to 0.7 eV under the highest, and with nitrogen can put it further. Its conduction edge passes over up to as many empty levels that are spread over fewer than ten atoms.", "run_times": ["r²SCAN and HSE06 on the channel's crystal (8 atoms): 8 s on 16 vCPUs (Intel Xeon).", "melt, quench and vibrations of the glass with PET-MAD, 6 runs (110 atoms): 1,781 to 2,614 s each on 4 vCPUs (AMD EPYC).", "r²SCAN relaxation of the glass in the DFT code, 6 runs (110 atoms): 195 to 637 s each on 16 vCPUs (Intel Xeon).", "levels of the glass in the DFT code, once with HSE06 and twice with dielectric-dependent PBE0, 6 runs (110 atoms): 426 to 888 s each on 16 vCPUs (AMD EPYC, Intel Xeon).", "melt and quench of the insulator on the channel with PET-MAD, 10 runs (290 atoms): 672 to 1,357 s each on 16 vCPUs (AMD EPYC, Intel Xeon).", "r²SCAN relaxation of the stack in the DFT code, 10 runs (386 atoms): 282 to 606 s each on 16 vCPUs (Intel Xeon)."]}